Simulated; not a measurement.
{"material": "amorphous Ta₇₀Al₃₀ oxide", "family": "optical oxide films and glasses", "design": {"base": "Ta", "second": "Al", "second_percent": 30, "third": null, "third_percent": 0, "fourth": null, "fourth_percent": 0}, "nominal_atomic_percent": {"Al": 9.38, "O": 68.75, "Ta": 21.88}, "method": "One cell of this glass, which learned potentials quenched from the melt and DFT then relaxed. One cell's values scatter about the glass's. Springs kept the hot anions from pairing. So fast a quench leaves more disorder than a real glass has, and the composition may really crystallise or unmix. VASP then calculated the cells in r²SCAN+rVV10 at one k-point, without spin. A cell counts as relaxed if no force is over 0.15 eV/Å. A learned potential proposes how the ions follow a strain or a field, and directions in which it slides are pinned. That can leave one cell's modulus a fifth too high. The moduli are Voigt's averages, an upper bound. Neighbours are counted within 1.32 times the cation's usual distance to its three nearest anions, and their means are over the cations. The mean bond length averages each kind of bond's median. The formation energy is from the elements' crystals and molecules, whose runs had their own cutoff and k-meshes, with no correction. The electrons' responses are plain r²SCAN's. The spectrum is of independent electrons on a finer mesh, with the empty bands raised by HSE06's shift. Tauc's line is fitted where α is 30,000 to 200,000 per cm, and no gap is given where it ends well below the cells' lowest transitions. The index is at 633 nm, from ε∞ in a finite field, with that spectrum's dispersion.", "check_against_measurements": {"summary": "Against measurements on dense films and bulk glasses of oxides and oxynitrides, this method's mean error, and its root-mean-square error in a change, were: density 1% low and 5% (45 cases); Young's modulus 18% low and 21% (29 cases); index 1% high and 3% (34 cases); dielectric constant κ 3% low and 37% (76 cases); Tauc gap 13% low and 23% (31 cases, and 1 with no value). Over amorphous materials of all sorts, they were 1% high and 2% for 50 bond lengths, and 1% high and 13% for 53 coordination numbers. No formation energy or thermal conductivity was compared.", "properties": {"density": {"bar": "met", "least_change_taken_as_resolved": "12%"}, "Young's modulus": {"bar": "missed, with an error in a change of 21% (23% among films), against a bar of 11% and 64% for predicting no change", "least_change_taken_as_resolved": "26%"}, "refractive index": {"bar": "missed, with an error in a change of 4.1% among films, against a bar of 3.5% and 19% for predicting no change", "least_change_taken_as_resolved": "7%"}, "dielectric constant κ": {"bar": "missed, with an error in a change of 37% (45% among films), against a bar of 15% and 90% for predicting no change", "least_change_taken_as_resolved": "57%"}, "Tauc gap": {"bar": "missed, with an error in a change of 23%, against a bar of 9% and 39% for predicting no change", "least_change_taken_as_resolved": "26%"}, "mean bond length": {"bar": "missed, with an error in a change of 2.7% among films, against a bar of 2% and 22% for predicting no change", "least_change_taken_as_resolved": "4%"}, "mean coordination number": {"bar": "missed, with an error in a change of 13% (15% among films), against a bar of 10% and 69% for predicting no change", "least_change_taken_as_resolved": "17%"}}}, "atoms_in_the_cell": {"Al": 9, "O": 66, "Ta": 21}, "density_g_per_cm3": 6.956, "youngs_modulus_gpa": 118.003, "mean_coordination": 5.333, "mean_bond_length_angstrom": 1.922, "formation_energy_ev_per_atom": -3.09, "bulk_modulus_gpa": 88.84, "shear_modulus_gpa": 46.145, "failures": [], "structure_from_the_learned_potential": {"cubic_cell_side_angstrom": 10.785, "positions_angstrom": {"Al": [[1.271, 3.42, 2.514], [1.839, 6.342, 2.996], [1.797, 2.124, 10.423], [9.458, 8.844, 8.832], [7.664, 7.976, 0.16], [0.342, 5.23, 7.286], [8.598, 6.608, 6.957], [4.529, 8.038, 5.414], [1.523, 5.142, 0.075]], "O": [[5.787, 1.177, 0.177], [2.052, 6.79, 10.682], [7.879, 5.971, 3.037], [5.139, 8.535, 3.872], [5.651, 4.254, 3.727], [6.171, 2.25, 6.018], [8.48, 3.032, 5.081], [5.232, 1.573, 3.422], [5.219, 8.486, 6.927], [9.973, 2.53, 7.476], [4.77, 6.281, 5.599], [8.6, 2.119, 10.574], [2.652, 7.914, 2.755], [6.421, 8.077, 9.571], [2.704, 5.313, 4.123], [9.488, 0.663, 1.699], [9.148, 4.394, 0.981], [9.013, 8.107, 1.772], [9.423, 10.525, 7.976], [10.568, 2.962, 3.372], [4.478, 5.666, 8.747], [8.606, 8.79, 4.478], [0.467, 8.578, 8.769], [6.475, 8.627, 1.36], [3.148, 1.375, 0.737], [5.162, 2.804, 8.786], [0.158, 4.334, 5.813], [9.018, 6.305, 5.311], [2.536, 2.166, 8.6], [3.822, 3.73, 6.517], [1.884, 4.81, 7.999], [6.07, 3.803, 0.789], [6.947, 6.321, 7.43], [3.961, 8.678, 0.105], [2.639, 3.854, 10.333], [7.357, 6.173, 0.488], [7.643, 4.217, 9.401], [0.402, 9.153, 5.453], [0.734, 6.829, 6.715], [8.964, 7.292, 9.773], [7.662, 0.426, 4.46], [4.149, 0.733, 6.489], [1.579, 10.452, 7.277], [2.591, 10.72, 3.768], [7.4, 1.567, 8.542], [2.801, 8.404, 5.479], [1.439, 2.006, 5.615], [5.118, 10.691, 8.868], [2.906, 8.074, 8.279], [8.893, 8.352, 7.17], [0.034, 4.948, 10.012], [1.434, 5.07, 1.866], [2.617, 10.468, 9.79], [9.897, 0.683, 5.557], [0.766, 9.262, 0.442], [2.74, 2.741, 3.111], [0.334, 7.088, 3.56], [9.52, 5.511, 7.975], [0.311, 1.312, 9.735], [7.824, 2.727, 2.588], [0.146, 9.708, 2.913], [8.803, 9.595, 10.401], [4.392, 10.285, 1.838], [7.047, 10.452, 6.723], [5.014, 6.362, 1.967], [0.686, 2.66, 1.035]], "Ta": [[5.575, 7.207, 8.221], [3.486, 4.08, 8.492], [4.234, 4.685, 4.93], [5.907, 0.947, 7.418], [2.107, 8.518, 10.009], [10.301, 2.678, 5.393], [6.989, 2.087, 4.286], [1.479, 8.452, 7.012], [9.488, 1.427, 8.84], [1.537, 9.131, 3.935], [6.58, 2.668, 10.088], [3.623, 1.139, 2.694], [6.499, 5.23, 1.955], [2.424, 1.219, 6.953], [8.983, 5.365, 10.016], [4.827, 8.345, 2.052], [9.188, 7.181, 3.714], [9.407, 2.604, 1.577], [8.759, 10.073, 5.906], [9.928, 9.698, 1.223], [4.299, 10.667, 10.579]]}}, "structure_relaxed_by_dft": {"cubic_cell_side_angstrom": 10.677, "positions_angstrom": {"Al": [[1.446, 3.577, 2.705], [1.727, 6.308, 2.861], [1.868, 2.048, 10.405], [9.323, 8.789, 8.691], [7.539, 7.717, 0.261], [0.355, 5.199, 7.647], [8.461, 6.527, 6.755], [4.321, 7.772, 5.328], [1.507, 5.088, 10.62]], "O": [[5.874, 1.032, 0.238], [1.981, 6.745, 10.506], [7.644, 6.021, 2.983], [5.08, 8.315, 3.876], [5.523, 4.089, 3.712], [6.152, 2.231, 5.96], [8.423, 3.151, 5.094], [5.282, 1.45, 3.381], [5.054, 8.269, 6.797], [9.89, 2.366, 7.527], [4.3, 5.997, 5.313], [8.548, 2.201, 10.521], [2.618, 7.834, 2.706], [6.48, 7.993, 9.457], [2.226, 5.022, 3.979], [9.331, 0.828, 1.763], [9.408, 4.442, 0.827], [8.874, 8.163, 1.617], [9.403, 10.394, 7.718], [10.515, 3.156, 3.429], [4.612, 5.518, 8.766], [8.36, 8.71, 4.373], [0.447, 8.63, 8.748], [6.362, 8.449, 1.353], [3.276, 1.402, 0.781], [5.162, 2.611, 8.66], [0.211, 4.286, 6.156], [9.017, 6.21, 5.153], [2.479, 2.154, 8.507], [3.696, 3.466, 6.4], [2.115, 4.956, 7.904], [5.863, 3.698, 0.718], [6.794, 6.232, 7.185], [3.958, 8.529, 0.068], [2.668, 3.795, 10.234], [7.312, 5.944, 0.488], [7.479, 4.185, 9.286], [0.227, 9.049, 5.413], [0.593, 6.776, 6.874], [8.911, 7.304, 9.763], [7.699, 0.566, 4.338], [4.139, 0.642, 6.385], [1.556, 10.415, 7.146], [2.499, 10.611, 3.726], [7.382, 1.408, 8.504], [2.625, 8.275, 5.384], [1.472, 2.051, 5.45], [5.139, 10.449, 8.765], [2.852, 8.045, 8.186], [8.749, 8.234, 7.069], [0.148, 4.896, 9.512], [1.377, 5.073, 1.697], [2.65, 10.443, 9.741], [9.858, 0.776, 5.433], [0.835, 9.232, 0.586], [2.985, 2.828, 3.241], [0.289, 7.161, 3.393], [9.246, 5.476, 7.888], [0.356, 1.25, 9.83], [7.77, 3.108, 2.535], [10.665, 9.763, 2.959], [8.96, 9.911, 10.115], [4.328, 10.089, 1.867], [7.001, 10.317, 6.556], [4.88, 6.152, 1.957], [0.872, 2.606, 1.242]], "Ta": [[5.531, 7.111, 8.16], [3.54, 3.987, 8.426], [3.873, 4.323, 4.722], [5.863, 0.885, 7.325], [2.074, 8.501, 9.933], [10.23, 2.736, 5.478], [6.969, 2.211, 4.245], [1.386, 8.396, 6.971], [9.423, 1.245, 8.897], [1.394, 9.038, 3.874], [6.591, 2.556, 10.004], [3.653, 1.073, 2.693], [6.357, 4.983, 2.007], [2.444, 1.272, 6.816], [8.845, 5.317, 9.83], [4.719, 8.14, 2.076], [9.007, 7.167, 3.604], [9.489, 2.729, 1.662], [8.749, 10.015, 5.781], [9.824, 9.769, 1.177], [4.373, 10.495, 10.491]]}}, "run_times": ["melt and quench on the learned potential PET-MAD-S 1.6 (with VASP's single points, to correct its pressure), 6 runs (96 to 103 atoms): 3,615 to 8,979 s each on 4 vCPUs (AMD EPYC, Intel Xeon).", "r²SCAN+rVV10 relaxation in VASP, 6 runs (96 to 103 atoms): 744 to 1,745 s each on 16 vCPUs (AMD EPYC, Intel Xeon).", "r²SCAN response to a field in VASP, 4 runs (96 to 103 atoms): 1,293 to 2,293 s each on 16 vCPUs (AMD EPYC, Intel Xeon).", "r²SCAN response to a field in VASP (again, by damped steps, as the Born charges had missed their sum rule), 2 runs (96 to 102 atoms): 2,380 to 3,971 s each on 16 vCPUs (AMD EPYC).", "r²SCAN+rVV10 force constants in VASP, 4 runs (96 to 103 atoms): 422 to 758 s each on 16 vCPUs (AMD EPYC, Intel Xeon).", "r²SCAN+rVV10 elastic constants in VASP, 6 runs (96 to 103 atoms): 677 to 2,391 s each on 16 vCPUs (AMD EPYC, Intel Xeon).", "HSE06 levels in VASP, 4 runs (96 to 103 atoms): 196 to 231 s each on 16 vCPUs (AMD EPYC, Intel Xeon).", "r²SCAN optical spectrum in VASP, 4 runs (96 to 103 atoms): 623 to 961 s each on 16 vCPUs (AMD EPYC)."]}